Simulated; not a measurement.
{"formula": "Sn", "space_group": "Fd-3m", "property": "relaxed structure and ground state", "method": {"name": "PBE0", "program": "dft", "in_general": "The crystal is relaxed with density functional theory in a plane-wave PAW code, using PBE0, a hybrid functional with a quarter of exact exchange, with spin. DFT starts from a learned potential's guess (PET-MAD or PET-OMat) where that lies near the starting structure, and from the starting structure too where the guess goes far. A few collinear magnetic orders are tried wherever a moment survives, and the relaxation keeps the starting symmetry unless such an order lowers it. All this is at 0 K, for perfectly ordered crystals, without zero-point energy, spin–orbit coupling, a Hubbard U or long-range dispersion forces. Here r²SCAN relaxes each crystal first and searches its magnetic orders. PBE0 then relaxes it again on a coarser k-mesh, and its energy is corrected to the usual mesh by the change that r²SCAN shows between the two. In HSE06, where we tested it, that leaves an error of about 2 meV per atom in an insulator, and up to 20 in a metal. Where both functionals give a crystal no moments and a gap of over 0.15 eV, and r²SCAN shows that the coarser mesh displaces its structure, that is corrected in the same way."}, "notes": ["Formation energy: 0.000 eV per atom, from grey Sn (space group Fd-3m).", "PBE0 began from r²SCAN's result, and ran on a coarser k-mesh. Its energy is corrected to the usual mesh by the change that r²SCAN shows between the two, which in a metal leaves it uncertain by 5 to 20 meV per atom."], "caution": "Some of these results are doubtful; see the notes after them.", "structure": {"origin_choice": 2, "cell": {"a": 6.546}, "sites": [["Sn", "8a", 0.125, 0.125, 0.125]], "relaxed_in": "PBE0", "starting_structure": "a measured one from the Crystallography Open Database", "before_relaxation": {"space_group": "Fd-3m", "origin_choice": 2, "cell": {"a": 6.491}, "sites": [["Sn", "8a", 0.125, 0.125, 0.125]]}}, "values": {"volume_Å3_per_atom": 35.05, "density_g_per_cm3": 5.62, "formation_energy_eV_per_atom": 0.0, "magnetic_order": "none"}, "measured": ["Measured at an unlisted temperature: a = 6.491 Å (Wyckoff, Crystal Structures, volume 1, 1963; COD 9008568). The relaxed volume is 2.6% larger."], "notes_on_the_results": {"notes": ["Relaxed Sn: space group Fd-3m, 2 atoms in the primitive cell, 35.05 Å³ per atom, 5.62 g/cm³", "Neighbours: Sn has 4 Sn at 2.83 Å [tetrahedron].", "Magnetism: no moments.", "r²SCAN had relaxed the crystal to 35.39 Å³ per atom.", "Band gap (PBE0): not settled. The run ends with no gap, but an unscreened hybrid keeps a slight overlap of bands that its start had, so a gap of a few tenths of an eV isn't ruled out."]}, "run_times": {"this_calculation": ["r²SCAN single point, 3 runs (2 atoms): from 2 s (9×9×9 k-mesh) to 5 s (15×15×15 k-mesh) on 4 vCPUs (Intel Xeon), summing to 10 s.", "r²SCAN relaxation, 2 runs (2 atoms): 5 s (14×14×14 k-mesh, 2 steps) and 8 s (11×11×11 k-mesh, 4 steps) on 4 vCPUs (Intel Xeon).", "PBE0 relaxation (2 atoms, 9×9×9 k-mesh, 4 steps): 3.4 min on 16 vCPUs (Intel Xeon).", "Together these used 56 vCPU-minutes."]}}